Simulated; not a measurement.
{"formula": "Sr2MnRh4Sb3", "space_group": "P-4m2", "property": "altermagnetism and spin splitting", "method": {"name": "r²SCAN", "program": "dft", "known_error": "Its classing of a given order agreed with a second analysis for all 137 antiferromagnets in our tests, so it is as sure as the calculated order and structure."}, "notes": ["In the calculated order, spins are opposed in all of the Mn–Mn pairs at 4.42 Å and in none at 6.25 Å. The real crystal's pattern can be another.", "The values leave out spin–orbit coupling.", "The remaining notes are on the crystal's structure and ground state.", "r²SCAN can give a metal moments that are too large, or that the real one lacks, and can choose the wrong order."], "structure": {"cell": {"a": 4.421, "c": 10.858}, "sites": [["Sr", "2g", 0, 0.5, 0.2471], ["Mn", "1a", 0, 0, 0], ["Rh", "1c", 0.5, 0.5, 0.5], ["Rh", "1d", 0, 0, 0.5], ["Rh", "2g", 0, 0.5, 0.8738], ["Sb", "1b", 0.5, 0.5, 0], ["Sb", "2g", 0, 0.5, 0.6334]], "relaxed_in": "r²SCAN", "starting_structure": "a calculated one from the Alexandria database"}, "values": {"is_altermagnet": false, "largest_spin_moment_within_a_sphere_μB": 3.96}, "ground_state": {"method": "r²SCAN", "program": "dft", "energy_above_hull_meV_per_atom": 3, "magnetic_order": "antiferromagnetic"}, "notes_on_the_results": {"notes": ["It isn't an altermagnet, since a translation takes one spin's atoms to the other's, which makes the two spins' bands the same at every k-point. None of the orders that were searched is one."]}}